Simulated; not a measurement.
{"formula": "Sr4GeP4", "space_group": "P-43n", "property": "dielectric response", "method": {"name": "r²SCAN perturbation theory for the field, and r²SCAN+rVV10 finite displacements for the vibrations, at 0 K", "program": "dft", "known_error": "In our tests against measurements, in r²SCAN, electronic permittivities of main-group and closed-shell compounds were typically 4% too high (65 crystals), and static ones under 20 were 4% off (85, mostly measured at room temperature)."}, "notes": ["In our tests on crystals that have gaps under 1.5 eV and no Pb or Bi, the electronic permittivity was up to 40% off.", "The indices and the reflectance, at normal incidence, hold well below the gap and above the vibrations, and the polarisability is by Clausius and Mossotti's relation.", "Tensors have x along a and y in the plane of a and b, and a Born tensor is that of the atom at its site's listed position, with a row for each direction of the field. An element's sites are numbered in the structure's order.", "The listed frequencies are harmonic, at Γ and transverse, with each degenerate set given once. Stability away from Γ wasn't calculated.", "The static permittivity is for a cell that keeps its shape, so it leaves out any part from a piezoelectric strain.", "The remaining notes are on the crystal's structure and ground state.", "The gap in r²SCAN+rVV10 is typically 20 to 30% too narrow, by our tests."], "caution": "Some of these results are doubtful; see the notes after them.", "structure": {"cell": {"a": 12.484}, "sites": [["Sr", "8e", 0.145, 0.145, 0.145], ["Sr", "24i", 0.096, 0.3553, 0.8674], ["Ge", "2a", 0, 0, 0], ["Ge", "6c", 0.25, 0.5, 0], ["P", "8e", 0.3915, 0.3915, 0.3915], ["P", "24i", 0.1067, 0.3524, 0.6173]], "relaxed_in": "r²SCAN+rVV10", "starting_structure": "a calculated one from the Materials Project"}, "values": {"static_permittivity": 15.2, "electronic_permittivity": 7.53, "ionic_permittivity": 7.62, "refractive_index": 2.74, "principal_refractive_indices": [2.744, 2.744, 2.744], "birefringence": 0.0, "reflectance_below_the_gap": 0.217, "electronic_polarisability_Å3_per_formula_unit": 39.8, "static_permittivity_tensor": [[15.2, 0, 0], [0, 15.2, 0], [0, 0, 15.2]], "electronic_permittivity_tensor": [[7.53, 0, 0], [0, 7.53, 0], [0, 0, 7.53]], "born_charges_e": [{"site": "Sr1", "mean": 2.41, "tensor": [[2.41, 0.43, 0.04], [0.04, 2.41, 0.43], [0.43, 0.04, 2.41]]}, {"site": "Sr2", "mean": 2.4, "tensor": [[2.4, 0.41, 0.46], [-0.03, 2.44, 0.4], [0.08, 0.1, 2.36]]}, {"site": "Ge1", "mean": 2.17}, {"site": "Ge2", "mean": 2.25, "tensor": [[2.08, 0, 0], [0, 2.34, 0.1], [0, -0.1, 2.34]]}, {"site": "P1", "mean": -2.92, "tensor": [[-2.92, -0.29, -0.34], [-0.34, -2.92, -0.29], [-0.29, -0.34, -2.92]]}, {"site": "P2", "mean": -2.98, "tensor": [[-3.03, -0.44, -0.38], [-0.38, -2.97, -0.28], [-0.5, -0.33, -2.94]]}], "infrared_active_frequencies_cm-1": [58, 69, 80, 85, 88, 93, 94, 99, 110, 116, 124, 158, 164, 165, 168, 170, 173, 178, 205, 209, 213, 225, 231, 322, 325, 333, 339], "permittivity_that_each_adds": [0.01, 0.0, 0.0, 0.02, 0.03, 0.03, 0.0, 0.1, 0.2, 0.01, 0.3, 0.36, 2.39, 0.28, 0.2, 0.02, 0.05, 1.04, 0.06, 0.03, 1.54, 0.03, 0.0, 0.24, 0.38, 0.01, 0.3], "other_optical_frequencies_cm-1": [58, 69, 83, 84, 86, 88, 89, 91, 91, 92, 95, 96, 97, 104, 104, 110, 112, 115, 116, 118, 119, 124, 126, 130, 134, 141, 143, 145, 156, 160, 165, 167, 167, 169, 172, 174, 174, 179, 181, 195, 204, 209, 211, 212, 217, 220, 223, 224, 232, 232, 236, 327, 328, 329, 330, 334, 338, 340, 343, 344, 349], "highest_polar_longitudinal_frequency_cm-1": 359}, "ground_state": {"method": "r²SCAN+rVV10", "program": "dft", "energy_above_hull_meV_per_atom": 0, "magnetic_order": "none"}, "notes_on_the_results": {"notes": ["The least direct gap is only 1.31 eV in r²SCAN+rVV10, whose gaps are usually too narrow, so the electronic permittivity and the figures that grow with it may be too large. In our tests r²SCAN's ε∞ was 7% above measurement in GaAs, but 29% in Cu₂O, whose band edge has d states.", "Of the 7.62 that the ions add to the mean permittivity, 2.39 comes from the vibration at 164 cm⁻¹ (kinetic energy 39% P, 38% Sr and 22% Ge), 1.54 from that at 213 cm⁻¹ (71% P and 25% Ge) and 1.04 from that at 178 cm⁻¹ (49% P, 38% Sr and 12% Ge). The lowest vibration that adds 0.1 or more is at 110 cm⁻¹ (82% Sr and 11% Ge), and adds 0.20. The polar vibrations' mean frequency, weighted by what each adds and taken over inverse squares, is 174 cm⁻¹.", "The lowest optical vibration's kinetic energy is 66% Sr, 21% P and 13% Ge, and the highest one's 76% P and 23% Ge."]}, "run_times": {"this_property": ["r²SCAN+rVV10 finite-difference Γ-point phonons with their ground state (72 atoms, 3×3×3 k-mesh): 33 min on 16 vCPUs (Intel Xeon).", "r²SCAN DFPT permittivity and Born charges with their ground state (72 atoms, 3×3×3 k-mesh, further k-points of its own for the field's response): 8 s on one H100 GPU.", "Together these used 8.7 vCPU-hours and 8 s of an H100."]}}